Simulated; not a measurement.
{"formula": "La6Mg5Ga", "space_group": "Cmmm", "property": "plasma frequency and Fermi velocity", "method": {"name": "r²SCAN", "program": "The DFT code and BoltzTraP2 26.3.1", "known_error": "In our tests on 28 metals, its plasma frequencies missed the measured ones by 13% in the median and were mostly too high, most of all in the magnets Fe and FeSn, at 1.7 and 2.6 times the measured."}, "notes": ["BoltzTraP2 interpolated the bands from 678 irreducible k-points. The sums over the Fermi surface are at 300 K, without spin–orbit coupling. The plasma frequency is Drude's, unscreened. All electrons are taken to have one mean free path λ, which isn't calculated. Correlations that make electrons heavier are left out."], "structure": {"cell": {"a": 5.546, "b": 16.669, "c": 7.933}, "sites": [["La", "4k", 0, 0, 0.2667], ["La", "8n", 0, 0.3397, 0.259], ["Mg", "2b", 0.5, 0, 0], ["Mg", "4i", 0, 0.1687, 0], ["Mg", "4j", 0, 0.1742, 0.5], ["Ga", "2c", 0.5, 0, 0.5]], "relaxed_in": "r²SCAN", "starting_structure": "a calculated one from the Alexandria database"}, "values": {"plasma_frequency_eV": 2.3, "rms_fermi_velocity_1e5_m_per_s": 2.51, "resistivity_times_mean_free_path_1e-16_ohm_m2": 25.8, "lowest_plasma_frequency_eV": 1.86, "highest_plasma_frequency_eV": 2.8, "resistivity_times_mean_free_path_along_best_axis_1e-16_ohm_m2": 20.1, "resistivity_times_mean_free_path_along_worst_axis_1e-16_ohm_m2": 34.6}, "ground_state": {"method": "r²SCAN", "program": "dft", "energy_above_hull_meV_per_atom": 19, "magnetic_order": "none"}, "notes_on_the_results": {"notes": ["The plasma frequency is 2.80 eV along c, 2.15 along a and 1.86 along b, with a root mean square of 2.30. On their own k-mesh, these sums have 0.98 states per eV and atom at the Fermi level.", "The resistivity times λ is 20.1 × 10⁻¹⁶ Ω m² along c, 26.7 along a and 34.6 along b, with a harmonic mean of 25.8."]}, "run_times": {"this_property": ["r²SCAN single point with band energies, 7 runs (12 atoms, 144 k-points): from 19 s (bands at 45 k-points) to 44 s (bands at 678 k-points) on 16 vCPUs, summing to 3.4 min.", "BoltzTraP2, band interpolation and Boltzmann transport, 4 runs (12 atoms): from 3 s (9 bands, 45 irreducible k-points) to 5 s (10 bands, 678 irreducible k-points) on 4 vCPUs (AMD EPYC), summing to 15 s.", "Together these used 55 vCPU-minutes."]}}